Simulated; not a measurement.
{"formula": "MgTi3O6", "space_group": "R-3", "property": "surface energy and band edges", "of": {"face": "(0 0 0 1)", "termination": "half a plane of Ti, with 3 O at 1.25 Å beneath it as cut"}, "method": {"name": "r²SCAN+U (U = 1.4 eV on Ti) on a slab, with HSE06 for the band edges that are marked so", "program": "dft"}, "notes": ["The cut leaves half of one plane on each side, and a face that ends in a whole plane can have very different values.", "The cut breaks 12.7 Ti–O (2.02 Å) and 4.2 Ti–Ti (2.61 Å) bonds per nm², for the two new faces together.", "With a U, the d or f electrons at a face may have several states, and no other was sought.", "The slab is bare and stoichiometric. A learned potential (PET-OMat) chose its cut and starting positions, from which r²SCAN+U relaxed it, with its middle held.", "The remaining notes are on the crystal's structure and ground state.", "r²SCAN+U can choose the wrong magnetic order, or give one to a crystal that really has none.", "A U can give moments to a compound with one d electron that really has none, as it does the metal SrVO₃, and VO₂, whose ions really pair."], "caution": "Some of these results are doubtful; see the notes after them.", "structure": {"cell": {"a": 5.225, "c": 13.781}, "sites": [["Mg", "3a", 0, 0, 0], ["Ti", "3b", 0, 0, 0.5], ["Ti", "6c", 0, 0, 0.3106], ["O", "18f", -0.003, 0.303, 0.4094]], "relaxed_in": "r²SCAN+U (U = 1.4 eV on Ti)", "starting_structure": "a calculated one from the Alexandria database", "slab": {"atoms": 120, "thickness_A": 27.6, "surface_cell": {"a": 5.22, "b": 9.05, "gamma": 90.0}}}, "values": {"surface_energy_J_per_m2": null, "ionisation_energy_eV": null, "electron_affinity_eV": null}, "ground_state": {"method": "r²SCAN+U", "program": "dft", "energy_above_hull_meV_per_atom": 79, "magnetic_order": "antiferromagnetic"}, "notes_on_the_results": {"notes": ["Those differ slightly, which adds to the error of any difference between the runs, and can by itself fail a check.", "The slab, or the cell that it's set against, may not have kept the crystal's state of spins and orbitals. So its figures are unreliable, and none is given as a value.", "The remaining notes are on the crystal's structure and ground state.", "Another structure of this formula, one from the Materials Project in space group Cm, lies 30 meV per atom below the crystal."], "on_the_method": {"known_error": "None applies, since it gives no value."}}, "run_times": {"this_property": ["The learned potential PET-OMat, first guess at the structure, which DFT may not use (20 atoms): 9 s on 4 vCPUs (Intel Xeon).", "The learned potential PET-OMat, screening and relaxations of candidate slabs, 5 runs: from 75 s (at most 96 atoms, 1 face) to 7.4 min (at most 200 atoms, 8 faces) on 16 vCPUs, summing to 15 min.", "r²SCAN+U relaxation in a fixed cell, 8 runs (spin-polarised, cell with vacuum): from 2.9 min (40 atoms, 16 k-points, 13 steps) to 22 min (120 atoms, 15 k-points, 8 steps) on 16 vCPUs, summing to 69 min.", "r²SCAN+U single point, 15 runs (spin-polarised): from 12 s (40 atoms, 16 k-points, cell with vacuum) to 7.1 min (120 atoms, 24 k-points, cell with vacuum) on 16 vCPUs, summing to 38 min.", "r²SCAN+U single point (20 atoms, 48 k-points, spin-polarised): 39 s on 4 vCPUs (Intel Xeon).", "r²SCAN+U single point with band energies, 2 runs (120 atoms, bands at 22 k-points, spin-polarised, cell with vacuum): 6.6 min (12 k-points) and 14 min (24 k-points) on 16 vCPUs.", "r²SCAN+U single point with band energies (20 atoms, 32 k-points, bands at 1 k-point, spin-polarised): 13 s on 4 vCPUs (Intel Xeon).", "HSE06 single point with band energies (20 atoms, 32 k-points, bands at 1 k-point, spin-polarised): 2.0 min on 16 vCPUs (Intel Xeon).", "HSE06 single point (80 atoms, 8 k-points, spin-polarised, cell with vacuum): 12 min on 32 vCPUs (Intel Xeon).", "HSE06 single point (80 atoms, 8 k-points, spin-polarised, cell with vacuum): 8.2 min on 16 vCPUs (AMD EPYC).", "r²SCAN+U single point, 2 runs (60 atoms, spin-polarised, cell with vacuum): 4.7 min (16 k-points) and 62 min (121 k-points) on 16 vCPUs (Intel Xeon).", "r²SCAN+U relaxation in a fixed cell (60 atoms, 25 k-points, spin-polarised, cell with vacuum, 9 steps): 13 min on 16 vCPUs (AMD EPYC).", "HSE06 single point (40 atoms, 16 k-points, spin-polarised, cell with vacuum): 3.3 h on 16 vCPUs (Intel Xeon).", "Together these used 120 vCPU-hours.", "These runs were for 4 cuts of its faces together."]}}